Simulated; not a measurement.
{"step": "Ti(N(CH3)2)4* → Ti(N(CH3)2)3* + N(CH3)2*", "face": "Al₃Ti(110)", "about": "Part of a network of reactions for the thermal atomic layer deposition of Al3Ti on itself. The slab was cut from the crystal at rev-vdW-DF2's lattice (a = 3.833, c = 8.610 Å), and is 8.1 Å thick, with its lowest 57% of atoms held and Al outermost. In rev-vdW-DF2 it had the lowest surface energy of 23 endings of 9 low-index faces that aren't polar, each in its smallest cell, at chemical potentials midway between those of the film's equilibria with its two neighbouring solids. In rev-vdW-DF2's tests of this slab with Cl, CO and an adatom, a finer k-mesh than the energies' moved an energy of adsorption by up to 0.03 eV (1.9%), a wider cell (where the site was the same) by 0.007 eV (0.5%), and more held layers by 0.07 eV (4.5%), where the percentages are of those energies' mean size.", "method": "Plane-wave PAW DFT in our DFT code. rev-vdW-DF2 made the structures and vibrations, from starts that learned potentials proposed, and r²SCAN+rVV10, optB88-vdW and RPBE are single points on those structures. optB88-vdW is close kin to rev-vdW-DF2, so their agreement shows little, and RPBE has no dispersion, so it binds large fragments too weakly. A star marks what is adsorbed. Each fragment is alone in its cell on a clean face, where a film that grows is crowded and rough. Energies are electronic, with no zero-point energy unless they say so. The slab is Al88Ti24, with its lowest 64 atoms held, in a cell of 1.87 nm² by 27.5 Å, with a dipole correction. Its k-mesh is 2×2 shifted for structures and 2×2 shifted for energies, which are extrapolated from a Gaussian smearing of 0.2 eV. Each energy had a search for lower electronic states. rev-vdW-DF2's also tested for a magnet, and the other methods have spin only where it found one. Wavenumbers are with the slab held still, so by the reduced mass the stretch of a bond to one of its atoms is too low, by up to about half where that atom is much the lighter. Reactants and products are each at their lowest found, and apart, from runs that aren't among those timed here. For a metal complex that any cycle doses, a whole silane, H2, O2, O3 and N2O, that is only among the forms in which it lands from the gas. Free molecules and solids were relaxed in rev-vdW-DF2 too, in cells and meshes of their own, and each method has one cutoff for them and the slab. Atoms count as bonded within 1.22 times the sum of their covalent radii plus 0.1 Å, and hollows of different stacking aren't told apart.", "search": "The learned potential PET-MAD began 18 scans and 40 guesses with the bonds half made, and refined the lowest, which it also tried at 24 other places. Another learned potential climbed from 32 copies of the lowest tops. DFT tried 3 of the lowest paths, and a lower one may exist. Moves between sites and conformers are taken to be faster than the step. One calculator jumped between all these structures, which is the likely cause of any warning on its trajectory's energy.", "known_errors": ["Against 15 barriers of small molecules on Ru, Rh, Ir and NiAl, derived from measurements (three are those of functionals that match molecular beams, one of them RPBE), the mean absolute error was 0.41 eV (46% of the mean size) in rev-vdW-DF2, 0.50 (55%) in r²SCAN+rVV10, 0.35 (39%) in optB88-vdW and 0.16 (18%) in RPBE. On average rev-vdW-DF2 put the 7 from the gas 0.56 eV (77%) too low, the 5 splittings on the surface 0.29 eV (31%) too low and the 3 recombinations 0.28 eV (22%) too high. In rev-vdW-DF2, 29 differences between them of over 0.2 eV (0.87 on average) were 58% off, and 86% had the right sign. So rev-vdW-DF2 missed our pass mark (0.2 eV and 25%, with differences under 50% off and 85% right in sign). RPBE met it. Trends between faces are barely tested. No measured case had a halogen, a precursor or a large ligand, or was on Mo or a silicide.", "In all 26 whole reactions that were checked against tabulated enthalpies (of metal halides, carbonyls and RuO₄), all four methods put the way from the gaseous precursor to the film too far uphill, by a mean 1.6 to 1.9 eV a molecule (47% to 57% of the mean size). Their spread doesn't show this error, and how it's shared among the steps is unknown.", "A random 162 steps were searched again on PET-MAD alone, about three times as hard and from another seed. In rev-vdW-DF2 its top was over 0.1 eV lower (about 14% of a typical barrier) in 24, and that much higher in 11. Only 10 of the lower ones were converged saddles that lead to the products, and those were at most 0.5 eV lower.", "As a test of the program alone, VASP made r²SCAN+rVV10 single points on the same structures for 1099 steps of smaller fragments without spin. Its barriers differed from our DFT code's by a mean 0.004 eV (0.6% of their mean size), and by at most 0.03."], "outcome": "The top is a saddle that was converged on DFT's forces, with a negative curvature along its mode. DFT relaxations from its two sides gave the structures before and after it. Those could stop at 0.05 eV/Å, so either may be a shelf and no true minimum.", "reaction_energy_eV": {"rev-vdW-DF2": -1.34, "r²SCAN+rVV10": -1.43, "optB88-vdW": -1.28, "RPBE": -1.47, "range": "0.19 eV, 14% of their mean size (0.15 eV without RPBE)", "signs": "agree"}, "in_rev-vdW-DF2": {"apart": {"Ti(N(CH3)2)4*": "Ti to 2 Al and 1 Ti; N to 1 Al (×2)", "Ti(N(CH3)2)3*": "Ti to 4 Al and 1 Ti; N to 1 Al (×2)", "N(CH3)2*": "N to 2 Al"}, "along_the_path": {"before": {"eV_against_the_top_on_the_structures_mesh": -0.31, "parting_Ti1–N24_Å": 2.24, "bonded": "Ti to 2 Al; N to 1 Al (×2)"}, "top": {"eV_against_the_top_on_the_structures_mesh": 0.0, "parting_Ti1–N24_Å": 3.17, "bonded": "Ti to 2 Al and 1 Ti; N to 1 Al (×2)"}, "after": {"eV_against_the_top_on_the_structures_mesh": -0.1, "parting_Ti1–N24_Å": 3.73, "bonded": "Ti to 3 Al and 1 Ti; N to 1 Al (×2)"}}, "at_the_top": {"bonds_to_the_slab_Å": {"Ti1–Al(s)": [2.87, 3.1], "Ti1–Ti(s)": [3.36], "N15–Al(s)": [2.0], "N24–Al(s)": [1.89]}, "own_bonds_Å": {"Ti1–N6": 1.91, "C2–N6": 1.46, "N6–C7": 1.45, "Ti1–N15": 2.15, "C11–N15": 1.48, "N15–C16": 1.48, "C20–N24": 1.45, "N24–C25": 1.45, "Ti1–N33": 1.92, "C29–N33": 1.45, "N33–C34": 1.46}, "bader_charge_e": -0.83, "bader_charges_e": {"Ti1": 1.65, "C2": 0.33, "N6": -1.11, "C7": 0.33, "C11": 0.31, "N15": -1.34, "C16": 0.3, "C20": 0.35, "N24": -1.34, "C25": 0.33, "C29": 0.32, "N33": -1.09, "C34": 0.34}, "work_function_eV": {"clean": 4.31, "with_it": 3.56}, "d_band_centre_of_the_bonded_atoms_when_clean_eV": 1.23, "largest_move_of_a_slab_atom_Å": 0.36}}, "notes": ["Ti(N(CH3)2)4* is taken as it lands from the gas, with no full bond from its Ti to the slab. A form with one may be much lower, and may be the one in which it lands on another face.", "Whatever has over nine atoms other than H is in a wider cell than the rest. Each energy is taken against its own cell's clean slab.", "In RPBE the reactant lies above the free molecule at this structure, so that method's rates here mean little."], "run_times": ["a search for a fragment's poses with the learned potential PET-MAD (149 atoms): 3,230 s on 16 vCPUs (Intel Xeon).", "a search for a step's saddles with the learned potential PET-MAD (149 atoms): 2,004 s on 16 vCPUs (AMD EPYC).", "rev-vdW-DF2 search for a saddle and its ends in our DFT code, with the learned potential PET-MAD choosing the steps, 2 runs (149 atoms): 1,008 to 3,281 s each on 16 vCPUs (Intel Xeon).", "rev-vdW-DF2 relaxation of a slab in our DFT code (112 atoms): 39 s on 16 vCPUs (AMD EPYC).", "rev-vdW-DF2 single point on a slab in our DFT code, with a search for lower electronic states, 3 runs (112 to 149 atoms): 21 to 953 s each on 16 vCPUs (AMD EPYC, Intel Xeon).", "r²SCAN+rVV10 single point on a slab in our DFT code, with a search for lower electronic states, 2 runs (112 to 149 atoms): 121 to 352 s each on 16 vCPUs (AMD EPYC, Intel Xeon).", "optB88-vdW single point on a slab in our DFT code, with a search for lower electronic states, 2 runs (112 to 149 atoms): 41 to 84 s each on 16 vCPUs (AMD EPYC, Intel Xeon).", "RPBE single point on a slab in our DFT code, with a search for lower electronic states, 2 runs (112 to 149 atoms): 27 to 35 s each on 16 vCPUs (AMD EPYC).", "searches for saddles and their ends with a learned potential, and not DFT (149 atoms): 51 s on one shared H100.", "rev-vdW-DF2 force constants of an adsorbate by finite differences in our DFT code, 7 runs (149 atoms): 648 to 2,060 s each on 16 vCPUs (AMD EPYC, Intel Xeon)."]}